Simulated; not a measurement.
{"material": "amorphous Zr₅₇Ta₂₇Si₁₀Nb₆ oxide", "nominal_atomic_percent": {"Nb": 1.9, "O": 68.4, "Si": 3.16, "Ta": 8.53, "Zr": 18.01}, "how_its_cells_were_made": "The learned potential PET-MAD-S 1.6 cooled 6 melts of about 100 atoms (starting temperature 3700 to 4400 K) at 82 to 98 K/ps, with its pressure corrected to DFT's, to 45% of their starting temperature, and then to 300 K in a few ps. VASP, in r²SCAN+rVV10 without spin, then relaxed each glass's atoms and volume at 0 K. Springs kept the hot anions from pairing. So fast a quench leaves more disorder than a real glass has, and the composition may really crystallise or unmix.", "cells": 6, "density": {"method": "The volume that VASP's r²SCAN+rVV10 gave after the learned potential's quench.", "known_error": "It was 4% from the measured density (root mean square) in 45 oxide glasses and dense films.", "g_per_cm3": 5.8}, "thermal_conductivity": {"method": "Calculated by the harmonic theory of Allen and Feldman, in r²SCAN+rVV10 without spin, by our plane-wave PAW DFT code. That relaxed each cell's atoms again at its volume, to 0.003 eV/Å, and found its force constants by perturbation theory, at 500 eV and Γ. They were interpolated to 4×4×4 wavevectors, with the long-ranged forces of the Born charges. A mode's diffusivity sums its couplings to the others by the heat flux, and we gave that sum's delta function a Gaussian's standard deviation of 1.1 to 1.2 meV, which is four spacings of the lower half of the modes. The modes have Bose–Einstein statistics, and the structure is frozen at every temperature. Anharmonicity, the long free paths of sound waves, any electrons' heat and a film's interfaces are left out.", "known_error": "It usually reads low, and it failed its check on films. For about 55 bulk oxide glasses at room temperature, it gave a median 0.8 of the measured value, and 0.65 to 1.1 for eight in ten. About a quarter of those were measured as diffusivities, which we multiplied by our own heat capacities. For 19 oxide and nitride films the median was 0.8 too, but that range was 0.5 to 1.6, and it predicted the changes between one laboratory's films no better than assuming none. In–Zn and In–Ga–Zn oxides read 0.45 to 0.75, and no oxide of Hf or Zr could be checked. Other temperatures are nearly unchecked, and the cold values can be much lower still, as Si₃N₄'s was at 100 K.", "numerical_tests": "In tests on three to fourteen oxide cells each, other k-points, a higher cutoff or HSE06 moved the value at 300 K by under 2%. Twice the atoms moved Al₂O₃'s by 2%, and SiO₂'s by −1 ± 8%. VASP's force constants, with our own sum, agreed within 3% in two cells.", "cautions": ["Some of these results are doubtful; see the notes after them."], "at_300_k_w_per_m_k": 0.834, "its_standard_error_over_the_cells": 0.02, "by_cell_at_300_k_w_per_m_k": {"1": 0.8, "2": 0.91, "3": 0.888, "4": 0.799, "5": 0.842, "6": 0.767}, "thermal_diffusivity_at_300_k_mm2_per_s": 0.358, "by_temperature_w_per_m_k": {"100 K": 0.407, "150 K": 0.569, "200 K": 0.687, "250 K": 0.772, "300 K": 0.834, "400 K": 0.914, "500 K": 0.959, "600 K": 0.986}, "notes_on_the_results": {"cautions": ["In cells 5 and 6, some interpolated modes away from Γ are imaginary, and are left out."]}}, "minimum_thermal_conductivity": {"method": "Cahill and Pohl's formula, for comparison, with the speeds of sound from Voigt's averages of VASP's r²SCAN+rVV10 elastic constants. For those a learned potential proposed how the ions follow a strain.", "known_error": "For about 75 oxides and nitrides, the value at 300 K was a median 1.0 times the measured one, and 0.7 to 1.6 for eight in ten. Such cells' Young's moduli average about a fifth under the measured ones, so the speeds are probably a tenth low.", "longitudinal_and_transverse_speeds_km_per_s": [4.95, 2.58], "at_300_k_w_per_m_k": 0.91, "at_high_temperature_w_per_m_k": 1.0}, "thermodynamics": {"method": "Our harmonic sums over the same r²SCAN+rVV10 modes of our DFT code, at constant volume.", "known_error": "They weren't checked against measurements. They leave out anharmonicity, expansion, the glass transition and the configurational entropy.", "heat_capacity_j_per_g_k": {"100 K": 0.16, "150 K": 0.246, "200 K": 0.313, "250 K": 0.364, "300 K": 0.402, "400 K": 0.452, "500 K": 0.481, "600 K": 0.499}, "vibrational_entropy_at_300_k_j_per_k_and_mole_of_atoms": 18.8, "zero_point_energy_mev_per_atom": 73.3}, "vibrations": {"method": "Our sums over the same harmonic r²SCAN+rVV10 modes and Allen–Feldman diffusivities of our DFT code, with the cells pooled. A participation ratio is 1 where all atoms share a mode's energy equally.", "known_error": "They weren't checked against measurements. In four cells of various glasses, VASP's wavenumbers agreed within about 5 cm⁻¹ (root mean square). So small a cell describes the lowest band poorly, and overstates a localised mode's participation ratio.", "columns": ["per cent of the modes", "their mean diffusivity in mm²/s", "per cent of the conductivity at 300 K", "their mean participation ratio at Γ", "per cent of the infrared intensity at Γ, by the Born charges of every cell"], "by_wavenumber_per_cm": {"0 to 100": [7.9, 0.629, 18.6, 0.25, 0.7], "100 to 200": [16.8, 0.417, 25.6, 0.35, 4.5], "200 to 300": [17.4, 0.342, 20.2, 0.41, 13.5], "300 to 400": [14.7, 0.29, 13.0, 0.4, 21.0], "400 to 500": [13.1, 0.268, 9.2, 0.32, 17.9], "500 to 600": [10.5, 0.261, 6.1, 0.27, 16.1], "600 to 700": [7.0, 0.305, 3.8, 0.24, 9.7], "700 to 800": [5.1, 0.297, 2.2, 0.21, 6.2], "800 to 900": [3.9, 0.217, 0.9, 0.13, 4.2], "900 to 1000": [2.3, 0.109, 0.2, 0.07, 3.4], "1000 to 1100": [1.3, 0.082, 0.1, 0.04, 2.6], "1100 to 1200": [0.1, 0.052, 0.0, 0.02, 0.2]}}, "dielectric_response": {"method": "Perturbation theory in r²SCAN+rVV10 by our DFT code, on a shifted 2×2×2 mesh, with the ions' part from the harmonic modes at Γ. One soft mode can dominate that part in a cell, so these are medians over every cell.", "known_error": "These weren't themselves checked against measurements. In 356 oxide cells both constants were a median 2% above those of a method in VASP, whose static constant erred by about 25% against measured oxides. That one was 1.6 to 1.8 times too high for five of nine films with much La or Zr, and only 0.4 to 0.6 of the four highest measured constants, those of Nb₂O₅, SrTa₂O₆, LaLuO₃ and a bismuth borate.", "electronic_dielectric_constant": 4.3, "static_dielectric_constant": 20.0, "mean_born_charges_e": {"Nb": 5.58, "O": -2.43, "Si": 3.69, "Ta": 5.76, "Zr": 5.22}}, "run_times": ["r²SCAN+rVV10 relaxation, perturbation theory with a field and Allen–Feldman sums in our DFT code, 6 runs (98 to 102 atoms): 498 to 657 s each on 16 vCPUs (AMD EPYC)."]}